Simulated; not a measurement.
{"formula": "Ba4SiTeI2", "space_group": "P2/m", "property": "orbital make-up of the electronic states", "method": {"name": "r²SCAN+rVV10, with Löwdin's projections of the states", "program": "our DFT code", "known_error": "In our tests on 61 crystals, our DFT code and VASP agreed within 0.05 eV on a centre and 1 point on a share nine times in ten, but another choice of orbitals often changes a share by 10 to 60% of itself, and typically moves a centre by 0.1 eV, or by 0.3 for an early metal's d and 0.7 for a metal's p."}, "notes": ["Our DFT code projects the states on free atoms' orbitals, made orthogonal by Löwdin's method, and our own script averages over energy, so counts and shares are approximate.", "A shell's centre is the mean energy of the middle 80% of its filled states, over all its element's atoms, and its marks are the means around their 10% and 90% points. Its count includes its share of the bonds, so a formally empty shell has one too.", "Energies are from the Fermi level, and states are counted down to −17 eV. A shell may have gaps between its marks, so its centre is a mean and needn't be a level. Weight in a distant band can pull a mark far out, and the centre too.", "Densities of states are of both spins, and are converged to about 5%, except beside narrow peaks and in dips. Those at the Fermi level are averaged over about 0.1 eV, so beside a steep edge they take in its tail.", "The rest of the states lies in shells that aren't named, such as most elements' outer s, or in no orbital, as between the atoms. Most metals' empty p shells aren't projected on, so their neighbours' counts and shares take in part of that weight.", "The empty d shell of Ba is projected on for the shares, and not for the counts.", "The d shell of Ba is wide enough to take in part of the neighbours' states, so its weight at the Fermi level can be too high.", "These states are calculated without spin–orbit coupling, which would split Ba 5p, I 5p and Te 5p."], "caution": "The crystal's structure or ground state is in some doubt; see the notes after the results.", "values": {"filled_shells": {"Ba 5p": {"electrons_per_atom": 6.0, "centre_eV": -14.2, "lower_mark_eV": -14.7, "upper_mark_eV": -13.8}, "Si 3p": {"electrons_per_atom": 4.5, "centre_eV": -0.48, "lower_mark_eV": -1.3, "upper_mark_eV": -0.2}, "Te 5s": {"electrons_per_atom": 1.9, "centre_eV": -11.28, "lower_mark_eV": -12.5, "upper_mark_eV": -11.2}, "Te 5p": {"electrons_per_atom": 5.4, "centre_eV": -3.0, "lower_mark_eV": -3.4, "upper_mark_eV": -2.8}, "I 5p": {"electrons_per_atom": 5.7, "centre_eV": -4.75, "lower_mark_eV": -5.2, "upper_mark_eV": -4.3}}, "states_at_the_fermi_level_per_eV_per_atom": 0.049, "mean_states_per_eV_per_atom_in_ranges_from_the_fermi_level": {"−1.5 to 0 eV": 0.5, "−0.3 to 0 eV": 0.51, "0 to 0.3 eV": 0.068, "0 to 1.5 eV": 0.36}, "shares_at_the_fermi_level_percent": {"Si 3p": 50, "Ba 5d": 45, "I 5p": 1, "the rest": 4}, "states_at_the_fermi_level_per_eV_per_atom_of_its_element": {"Ba 5d": 0.044, "Si 3p": 0.2, "Te 5s": 0.0, "Te 5p": 0.0, "I 5p": 0.002}}, "structure": {"cell": {"a": 8.626, "b": 4.939, "c": 8.676, "beta": 109.12}, "sites": [["Ba", "2m", 0.2404, 0, 0.7846], ["Ba", "2n", 0.2227, 0.5, 0.2137], ["Si", "1a", 0, 0, 0], ["Te", "1e", 0.5, 0.5, 0], ["I", "1f", 0, 0.5, 0.5], ["I", "1g", 0.5, 0, 0.5]], "relaxed_in": "r²SCAN+rVV10", "starting_structure": "a calculated one from the Alexandria database"}, "ground_state": {"method": "r²SCAN+rVV10", "program": "our DFT code", "energy_above_hull_meV_per_atom": 15, "magnetic_order": "none"}, "notes_on_the_results": {"notes": ["Within 1.5 eV of the Fermi level the density of states, per eV and atom and averaged over about 0.1 eV, is highest (1.63) at −0.50 eV. It stays above half of that from −0.68 to −0.28 eV. Unaveraged, it is under 0.002, as in a gap or a very light band, from about −2.68 to −0.93 eV.", "The remaining notes are on the crystal's structure and ground state.", "The ground state's bands, in r²SCAN+rVV10, touch or overlap only slightly, and that functional can close a real gap."]}, "run_times": {"this_property": ["Our DFT code, r²SCAN+rVV10 single point with density of states, 2 runs (8 atoms, 175 k-points, 832-point k-mesh for the density of states): 56 s to 1.8 min each on 16 vCPUs (Intel Xeon).", "Of these, the runs added for the analysis of the shells (methods run: r²SCAN+rVV10) used 29 vCPU-minutes.", "Of these, the runs added for the analysis of the Fermi level (methods run: r²SCAN+rVV10) used 15 vCPU-minutes.", "A calculation may also rest on runs that weren't added for it."]}}